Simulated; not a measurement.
{"formula": "Ni4ZnGa3", "space_group": "P4/mmm", "property": "relaxed structure and formation energy", "method": {"name": "r²SCAN", "program": "dft", "known_error": "On alloys and other crystals with few anions or none in our tests, it missed measured formation enthalpies by 0.05 eV per atom and volumes by 1.5% on average. Its competing phases and elements may have used any of our builds. Put on one zero, their energies agreed within 0.13 meV per atom in nine of ten, but about one magnetic run in fifty ended in another state."}, "notes": ["A learned potential took the relaxation's first steps, and DFT finished it. No distortion of lower symmetry was looked for, except any that an order of spins or orbitals brings, so the crystal may be unstable against one.", "The hull is built from a list of measured and predicted phases of these elements, in the same method. Most of those were relaxed by a learned potential and then loosely by DFT, which in a few left the potential's cell as it was.", "In our tests the cohesive energies of 22 transition metals missed by 0.4 eV per atom on average, and a compound carries its elements' errors in proportion.", "The states at the Fermi level are averaged over about 0.1 eV.", "A label such as Ga1 counts that element's sites, in the structure's order.", "The formation energy is relative to ferromagnetic fcc Ni, hcp Zn and α-Ga.", "Our list of phases has no other structure of this formula, so none was compared."], "values": {"formation_energy_eV_per_atom": -0.349, "energy_above_hull_meV_per_atom": 23, "cohesive_energy_eV_per_atom": 3.92, "band_gap_eV": 0.0, "states_at_fermi_level_per_eV_per_atom": 0.47, "unenhanced_sommerfeld_coefficient_mJ_per_K2_per_mol_of_atoms": 1.11, "density_g_per_cm3": 8.93, "volume_Å3_per_atom": 11.83, "magnetic_order": "none", "dimensions_of_bonding": 3, "is_polar": false, "nearest_neighbours_Å": {"Ni–Ga": 2.47, "Ni–Zn": 2.5}, "neighbours": {"Ni": "6 Ga (4 at 2.47 and 2 at 2.50 Å), 2 Zn at 2.50 Å and 6 Ni (1 at 2.84, 4 at 2.87 and 1 at 2.92 Å)", "Zn": "8 Ni at 2.50 Å and 6 Ga (4 at 2.87 and 2 at 2.88 Å)", "Ga1": "8 Ni at 2.47 Å, 4 Ga at 2.87 Å and 2 Zn at 2.88 Å", "Ga2": "8 Ni at 2.50 Å, 4 Zn at 2.87 Å and 2 Ga at 2.88 Å", "Ga3": "8 Ni at 2.47 Å and 6 Ga (4 at 2.87 and 2 at 2.88 Å)"}, "lowest_mixture_of_other_formulas": [{"formula": "Ni3ZnGa3", "space_group": "Ia-3d", "share_of_atoms": 0.485, "formation_energy_eV_per_atom": -0.393, "structure_is_from": "the Materials Project"}, {"formula": "Ni13Ga9", "space_group": "C2/m", "share_of_atoms": 0.381, "formation_energy_eV_per_atom": -0.376, "structure_is_from": "the Materials Project"}, {"formula": "Ni6Zn5Ga", "space_group": "P2/m", "share_of_atoms": 0.134, "formation_energy_eV_per_atom": -0.286, "structure_is_from": "Alexandria"}], "energy_above_that_mixture_meV_per_atom": 23}, "structure": {"cell": {"a": 4.056, "c": 5.753}, "sites": [["Ni", "4i", 0, 0.5, 0.2535], ["Zn", "1a", 0, 0, 0], ["Ga", "1b", 0, 0, 0.5], ["Ga", "1c", 0.5, 0.5, 0], ["Ga", "1d", 0.5, 0.5, 0.5]], "relaxed_in": "r²SCAN", "before_relaxation": {"source": "a calculated one from the Alexandria database", "space_group": "P4/mmm", "cell": {"a": 4.064, "c": 5.968}, "sites": [["Ni", "4i", 0, 0.5, 0.2543], ["Zn", "1a", 0, 0, 0], ["Ga", "1b", 0, 0, 0.5], ["Ga", "1c", 0.5, 0.5, 0], ["Ga", "1d", 0.5, 0.5, 0.5]]}}, "notes_on_the_results": {"notes": ["The relaxed crystal is itself among the listed phases, one from Alexandria.", "No lower state came from starting with parallel or opposed spins."]}, "run_times": {"relaxation_and_ground_state": ["The learned potential PET-OMat, first guess at the structure, which DFT may not use (8 atoms): 8 s on 4 vCPUs (AMD EPYC).", "r²SCAN single point, 12 runs: from 9 s (8 atoms, 360 k-points, light settings) to 21 s (16 atoms, 196 k-points, spin-polarised, light settings) on 4 vCPUs (AMD EPYC), summing to 3.0 min.", "r²SCAN relaxation (8 atoms, 392 k-points, 8 steps): 15 s on 4 vCPUs (AMD EPYC).", "r²SCAN relaxation (8 atoms, 864 k-points, 5 steps): 10 s on 16 vCPUs (AMD EPYC).", "r²SCAN single point with band energies (8 atoms, 490 k-points, bands at 205 k-points): 19 s on 4 vCPUs (AMD EPYC).", "Together these used 17 vCPU-minutes."]}}